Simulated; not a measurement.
{"formula": "HfCu2P2", "space_group": "P-3m1", "property": "vacancy", "of": {"defect": "Hf vacancy", "charge": 0}, "method": {"name": "r²SCAN supercell, relaxed in a fixed cell", "program": "dft", "known_error": "In 25 pure metals the vacancy's energy was 0.3 eV from the measured one on average and up to 1.1 eV off; no alloy or metallic compound was checked, and of magnetic compounds only two oxides, whose O vacancies were 0.3 and 0.9 eV too high."}, "notes": ["The values leave out spin–orbit coupling."], "structure": {"cell": {"a": 3.782, "c": 6.134}, "sites": [["Hf", "1a", 0, 0, 0], ["Cu", "2d", "1/3", "2/3", 0.3646], ["P", "2d", "1/3", "2/3", 0.7527]], "relaxed_in": "r²SCAN", "starting_structure": "a calculated one from the Materials Project"}, "values": {"formation_energy_with_its_atom_put_in_its_element_eV": null, "element_as": null, "change_of_net_moment_muB": null}, "ground_state": {"method": "r²SCAN", "program": "dft", "energy_above_hull_meV_per_atom": 0, "magnetic_order": "none"}, "notes_on_the_results": {"notes": ["Its energy isn't settled. It seems to shift the Fermi level of so small a supercell, which can make its energy far too high. In a supercell of 60 atoms that repeats every 9.7 Å, the calculation gave 3.75 eV for the vacancy, against hcp Hf (space group P6_3/mmc). A lone vacancy's energy in this crystal may be very different, so nothing here counts as a value. A learned potential (PET-OMat) gave DFT its first guess."]}, "run_times": {"this_property": ["The learned potential PET-OMat, relaxations of a supercell with a vacancy (59 atoms, 1 defect position): 27 s on 16 vCPUs (Intel Xeon).", "r²SCAN relaxation in a fixed cell, 2 runs (3×3×3 k-mesh, 4 steps): 21 s (60 atoms) and 49 s (59 atoms) on 16 vCPUs (Intel Xeon).", "r²SCAN single point, 5 runs: from 23 s (59 atoms, 3×3×3 k-mesh) to 2.5 min (59 atoms, 175 k-points) on 16 vCPUs (Intel Xeon), summing to 5.2 min.", "r²SCAN single point (5 atoms, 324 k-points): 6 s on 4 vCPUs (Intel Xeon).", "Together these used 1.8 vCPU-hours.", "Its runs, timed or not, include those on the perfect crystal, but not any shared ones behind its element's energy."]}}